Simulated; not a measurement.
{"formula": "YNiO3", "space_group": "R-3c", "property": "electric field gradients and quadrupole couplings", "method": {"name": "r²SCAN+U (U = 2.4 eV on Ni)", "program": "our DFT code", "known_error": "In our tests on 74 crystals, none a known magnet or with a U, 83 quadrupole couplings lay typically 10% from the measured ones, but small ones can be far off, and in four salts with nearly degenerate d orbitals Fe's Mössbauer splittings were mostly 1.6 to 3 times too large."}, "notes": ["The gradients are for atoms at rest. Vzz is the tensor's principal value of largest size. A coupling is the size of eQVzz/h, for the isotope's tabulated quadrupole moment Q (Stone, IAEA, INDC(NDS)-0833, 2021).", "The gradient at Ni is less sure than the known error says. In our repeats of gradients over 0.3 × 10²¹ V/m² that passed our other checks, our DFT code's and VASP's sizes differed by over a quarter at 17 of 48 sites of Ni and 12 of 44 of Ir, against 4% of all others.", "The gradients are those of the magnetic state, whose order, uneven filling of the orbitals or slight distortion can give a site a gradient or an asymmetry that the structure's symmetry forbids. Where it makes a site's atoms differ, the largest is given. An NQR line leaves out the hyperfine field of that order, which would split it.", "The remaining notes are on the crystal's structure and ground state.", "r²SCAN+U can choose the wrong magnetic order, or give one to a crystal that really has none."], "caution": "Some of these results are doubtful; see the notes after them.", "values": {"sites": {"Y": {"Vzz_1e21_V_per_m2": 10.1, "asymmetry": 0.0}, "Ni": {"Vzz_1e21_V_per_m2": -0.76, "asymmetry": 0.0, "isotope": "61Ni", "quadrupole_coupling_size_MHz": 2.97, "highest_NQR_line_MHz": 1.49}, "O": {"Vzz_1e21_V_per_m2": 10.6, "asymmetry": 0.08, "Vzz_axis": "at 14° to its shortest bond (to Ni)", "isotope": "17O", "quadrupole_coupling_size_MHz": 6.58, "highest_NQR_line_MHz": 1.97}}}, "structure": {"cell": {"a": 5.395, "c": 12.486}, "sites": [["Y", "6a", 0, 0, 0.25], ["Ni", "6b", 0, 0, 0], ["O", "18e", 0.413, 0, 0.25]], "relaxed_in": "r²SCAN+U (U = 2.4 eV on Ni)", "starting_structure": "a calculated one from the Alexandria database"}, "ground_state": {"method": "r²SCAN+U", "program": "our DFT code", "energy_above_hull_meV_per_atom": 47, "magnetic_order": "ferromagnetic"}, "notes_on_the_results": {"notes": ["Among the atoms of O, Vzz lies along 3 different directions.", "By Löwdin's projections, O's p orbital along the axis of Vzz holds 1.53 electrons, and the two across it 1.75 each on average. These counts move charge from anions to cations, so they compare only between sites with like neighbours, and to about 0.03 electron. In our tests such counts followed large changes of a gradient, but not always those of about 10%.", "At Y and Ni, a coarser mesh of k-points may change the gradient by up to a quarter, or by 0.04 × 10²¹ V/m² where it is small.", "The remaining notes are on the crystal's structure and ground state.", "The crystal lies 47 meV per atom above another structure of this formula, one from the Materials Project in space group Pnma.", "The Ni ions lie on a symmetry axis and, by a rough count from the net moment, may have their d level partly filled, and no run started from a Jahn–Teller distortion that alternates from ion to ion. So r²SCAN+U could have missed a gap that needs such a distortion, or an order of the orbitals or charges.", "The electrons with a U may settle in several states, and this is the lowest that a search found in this cell.", "The crystal comes out as a metal with its U, which suits insulators: a U favours moments, and an order of charges or orbitals that would open a gap can be missed."]}, "run_times": {"this_property": ["Our DFT code, r²SCAN+U single point with electric field gradients, 2 runs (10 atoms, spin-polarised): 32 s (12×12×12 k-mesh) and 58 s (16×16×16 k-mesh) on 16 vCPUs (AMD EPYC).", "Our DFT code, r²SCAN+U single point (10 atoms, 1,024 k-points, spin-polarised): 28 s on 16 vCPUs (AMD EPYC).", "Together these used 31 vCPU-minutes."]}}